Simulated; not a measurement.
{"formula": "La4Ti3O12", "space_group": "P-1", "property": "effective masses", "method": {"name": "r²SCAN without spin–orbit coupling or phonons, as the bare bands' conductivity masses, averaged over each edge's carriers at 300 K", "program": "The DFT code and BoltzTraP2 26.3.1", "known_error": "We have no test on bands as narrow as its holes', whose masses depend strongly on the functional, and whose real carriers often hop as small polarons, while in our tests the electrons' masses of 12 semiconductors were 8% off HSE06's."}, "notes": ["A carrier's mass is the harmonic mean over directions.", "The distance to the next band is the least at one k-point, among the states within 0.1 eV of the edge.", "Values are capped at 50 mₑ. A heavier mass is only rough, and the interpolation's noise can make it far too light.", "Coordinates of k are in the reciprocal axes of the conventional cell.", "The remaining notes are on the crystal's structure and ground state.", "The gap in r²SCAN is typically 20 to 30% too narrow, by our tests."], "caution": "The crystal's structure or ground state is in some doubt; see the notes after the results.", "structure": {"cell": {"a": 5.537, "b": 5.646, "c": 7.913, "alpha": 91.42, "beta": 90.72, "gamma": 90.51}, "sites": [["La", "2i", 0.0113, 0.5392, 0.2678], ["La", "2i", 0.4891, 0.069, 0.2729], ["Ti", "1a", 0, 0, 0], ["Ti", "1b", 0, 0, 0.5], ["Ti", "1e", 0.5, 0.5, 0], ["O", "2i", 0.0777, 0.0104, 0.7569], ["O", "2i", 0.176, 0.2864, 0.4653], ["O", "2i", 0.2194, 0.2765, 0.0457], ["O", "2i", 0.2731, 0.7849, 0.0469], ["O", "2i", 0.2837, 0.8242, 0.4575], ["O", "2i", 0.412, 0.5158, 0.7732]], "relaxed_in": "r²SCAN", "starting_structure": "a calculated one from the Materials Project"}, "values": {"electron_mass_mₑ": 1.1, "electron_masses_by_direction_mₑ": {"along b": 0.6, "along a": 0.85, "normal to the ab plane": "over 50"}, "electron_density_of_states_mass_mₑ": 2.0, "effective_density_of_conduction_states_at_300_K_per_cm3": 6.9e+19, "conduction_bottom_at": "Γ", "distance_to_the_next_conduction_band_eV": 0.58, "hole_mass_mₑ": 3.8, "hole_masses_by_direction_mₑ": {"at 5° from b": 2.3, "at 4° from the normal to the bc plane": 4.6, "along c": 7.5}, "hole_density_of_states_mass_mₑ": 6.2, "effective_density_of_valence_states_at_300_K_per_cm3": 3.9e+20, "valence_top_at": "zone-boundary point k = (0.5, 0, −0.5)", "distance_to_the_next_valence_band_eV": 0.0}, "ground_state": {"method": "r²SCAN", "program": "dft", "energy_above_hull_meV_per_atom": 84, "magnetic_order": "none"}, "notes_on_the_results": {"notes": ["Electrons, whose edge lies at Γ: 0.60 mₑ along b, 0.85 along a and 82 normal to the ab plane, with a harmonic mean of 1.06. Their density-of-states mass, with all bands and valleys, is 1.97 mₑ. At the edge's own wavevector, the next band lies 0.67 eV higher. Among the states within 0.1 eV of the edge, that vertical distance falls to about 0.58 eV.", "The remaining notes are on the crystal's structure and ground state.", "Another structure of this formula, a measured one (COD 1526720) in space group R-3, lies 75 meV per atom below the crystal."]}, "run_times": {"this_property": ["r²SCAN single point with band energies, 5 runs (19 atoms, 36 k-points): from 13 s (bands at 110 k-points) to 31 s (bands at 320 k-points) on 16 vCPUs (AMD EPYC), summing to 1.7 min.", "BoltzTraP2, band interpolation and Boltzmann transport (19 atoms, 5 bands, 632 irreducible k-points): 6 s on 4 vCPUs (Intel Xeon).", "Together these used 28 vCPU-minutes."]}}